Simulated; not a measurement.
{"formula": "TiPdAl", "space_group": "P6_3/mmc", "property": "surface energy and work function", "of": {"face": "(1 0 -1 0)", "terminations": ["PdAl, with 2 Ti at 1.28 Å beneath it as cut", "PdAl, with 2 Ti at 1.28 Å beneath it as cut"]}, "method": {"name": "r²SCAN on a slab", "program": "dft", "known_error": "In our r²SCAN tests on four faces of Fe and Ni, work functions were 0.25 to 1.0 eV too low, and Fe's mean surface energy matched measurement; other magnets' are untested."}, "notes": ["The slab was started in the crystal's magnetic order, and no other was tried at the face.", "The surface stress is rough: in our test on one face of a metal, it went from 0.8 to 1.9 N/m with the mesh and the thickness.", "The moments are sizes, for each element's outermost atoms, however deep those lie. Each is within a sphere whose radius is about 0.4 of its atom's shortest bond, so a change in that bond at the face changes the value by that alone.", "The slab's two sides end in the same planes, but their atoms may lie differently, so its energy and stress are their means, and any pair of numbers has one for each.", "The slab is bare and stoichiometric. A learned potential (PET-OMat) chose its cut and starting positions, from which r²SCAN relaxed it, with its middle held. A reconstruction may have been missed, and no other thickness was tried."], "caution": "The crystal's structure or ground state is in some doubt; see the notes after the results.", "structure": {"cell": {"a": 4.425, "c": 5.429}, "sites": [["Ti", "2a", 0, 0, 0], ["Pd", "2c", "1/3", "2/3", 0.25], ["Al", "2d", "1/3", "2/3", 0.75]], "relaxed_in": "r²SCAN", "starting_structure": "a calculated one, made by putting other elements into a structure from the Materials Project or the Crystallography Open Database and relaxing it with the learned potential PET-OMat", "slab": {"atoms": 48, "thickness_A": 15.3, "surface_cell": {"a": 4.42, "b": 10.86, "gamma": 90.0}}}, "values": {"mean_surface_energy_J_per_m2": 2.07, "work_function_eV": [4.85, 4.87], "mean_tensile_surface_stress_averaged_over_directions_N_per_m": 3.3, "outer_atoms_move_out_from_slab_middle_A": [{"Al": -0.01, "Pd": -0.08}, {"Al": 0.03, "Pd": -0.11}], "moment_within_spheres_of_topmost_atoms_μB": [{"Ti": 0.74}, {"Ti": 0.44}], "their_moment_within_spheres_in_the_crystal_μB": [{"Ti": 0.45}, {"Ti": 0.45}]}, "ground_state": {"method": "r²SCAN", "program": "dft", "energy_above_hull_meV_per_atom": 0, "magnetic_order": "antiferromagnetic"}, "notes_on_the_results": {"notes": ["The cut breaks 16.7 Pd–Al (2.55 to 2.56 Å), 16.7 Ti–Al (2.88 to 2.91 Å) and 16.7 Ti–Pd (2.88 to 2.90 Å) bonds per nm², for the two new faces together.", "Another cut of this face gives 2.07 J/m², as the mean of its two sides.", "The remaining notes are on the crystal's structure and ground state.", "DFT often gives a metal weak moments that the real one lacks, so this one's may not be real.", "In its magnetic order, a distortion shifts atoms by up to 0.03 Å, which is averaged out in the structure that is given."]}, "run_times": {"this_property": ["The learned potential PET-OMat, first guess at the structure, which DFT may not use (24 atoms): 11 s on 4 vCPUs (Intel Xeon).", "The learned potential PET-OMat, screening and relaxations of candidate slabs, 5 runs: from 36 s (at most 96 atoms, 1 face) to 2.2 min (at most 96 atoms, 7 faces) on 16 vCPUs, summing to 6.9 min.", "r²SCAN relaxation in a fixed cell, 6 runs (spin-polarised, cell with vacuum): from 96 s (48 atoms, 36 k-points, 5 steps) to 13 min (96 atoms, 12 k-points, 6 steps) on 16 vCPUs, summing to 37 min.", "r²SCAN single point, 9 runs (spin-polarised): from 83 s (48 atoms, 52 k-points, cell with vacuum) to 17 min (96 atoms, 30 k-points, cell with vacuum) on 16 vCPUs, summing to 53 min.", "Together these used 26 vCPU-hours.", "These runs were for 6 cuts of its faces together."]}}